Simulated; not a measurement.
{"formula": "Ti2Mn2Co2GeSi", "space_group": "P-4m2", "property": "band gap under pressure", "method": {"name": "r²SCAN, from cells of slightly less and more volume with the shape and atoms relaxed, at 0 K", "program": "dft", "known_error": "In our tests of r²SCAN on nine mostly stiff crystals without moments, the gap's dE/d ln V was on average 1.0 eV from the measured one and its dE/dP 7 meV per GPa, though a soft crystal's error per GPa can be many times that."}, "notes": ["The remaining notes are on the crystal's structure and ground state.", "r²SCAN puts the magnetic metals Cr, Fe and Co too low in energy beside many of their compounds, so one that has been made can seem unstable, most of all where that element is among its competing phases.", "In an intermetallic compound, boride, carbide or silicide of a transition metal, the gap in r²SCAN can be too wide as well as too narrow."], "structure": {"cell": {"a": 4.045, "c": 5.727}, "sites": [["Ti", "1a", 0, 0, 0], ["Ti", "1c", 0.5, 0.5, 0.5], ["Mn", "2g", 0, 0.5, 0.2541], ["Co", "2g", 0, 0.5, 0.7451], ["Ge", "1b", 0.5, 0.5, 0], ["Si", "1d", 0, 0, 0.5]], "relaxed_in": "r²SCAN", "starting_structure": "a calculated one from the Open Quantum Materials Database"}, "values": {"gap_slope_with_pressure_meV_per_GPa": 5.1, "gap_slope_with_log_volume_eV": -1.17, "least_direct_gap_slope_with_log_volume_eV": -1.17, "hydrostatic_bulk_modulus_GPa": 230}, "ground_state": {"method": "r²SCAN", "program": "dft", "energy_above_hull_meV_per_atom": 147, "band_gap_eV": 0.46, "magnetic_order": "none"}, "notes_on_the_results": {"notes": ["With 2% less and more volume (steps of 0.02 in ln V), and the shape and atoms relaxed, the pressure changes by +4.80 and −4.40 GPa, which is a bulk modulus of 230 GPa. Each 1% of volume changes a by 0.33% and c by 0.34%.", "The r²SCAN gap changes by +24 meV when squeezed and by −23 meV when stretched, so dE/d ln V is −1.17 eV and dE/dP is 5.1 meV per GPa.", "The gap stays direct, so the least direct gap has nearly the same slope."]}, "run_times": {"this_property": ["r²SCAN relaxation in a fixed cell, 5 runs (8 atoms, 392 k-points): from 12 s (1 step) to 23 s (3 steps) on 4 vCPUs (AMD EPYC), summing to 94 s.", "r²SCAN single point with band energies, 3 runs (8 atoms, 256 k-points, bands at 64 k-points): 13 to 15 s each on 4 vCPUs (AMD EPYC), summing to 43 s.", "Together these used 9.1 vCPU-minutes."]}}